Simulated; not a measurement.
{"title": "Li dissolved in Hf", "series": ["Guests in Hf, between the sites", "Guests in Hf, on the host's site", "Li in elemental metals, between the sites", "Li in elemental metals, on the host's site"], "method": "Plane-wave PAW DFT in our DFT code, in a neutral periodic cell of the ideal crystal, of fixed size, at 0 K, with no zero-point energy or spin–orbit coupling. The learned potential PET-MAD-S 1.6 proposed starting structures, and gives none of the values. r²SCAN relaxed them with quicker settings: a 2×2×2 k-mesh, a smearing of 0.2 eV, coarser grids, larger cores for a host's late metals, and plane waves that fade out around 390 eV. r²SCAN's energies are single points at those structures, on a 5×5×5 mesh (interpolated from a coarser one) with that cutoff at 390 eV and a search for lower electronic and magnetic states, and are extrapolated from a smearing of 0.1 eV to none. PBEsol, RPBE and optB86b-vdW gave single points on the coarse mesh, with spin only where r²SCAN has moments and with those structures stretched to each one's own lattice, and take r²SCAN's correction for the mesh.", "definitions": "A solution energy is that of putting one guest atom in the crystal, and is positive where that costs energy. The guest comes from body-centred cubic Li. A removed host atom joins the host. A relaxation volume is by how much the defect would swell the crystal at a fixed shape (which the bulk modulus also assumes), from the cell's pressure. The strain energy is roughly what that swelling would take off the solution energy, and hasn't been taken off. A route's highest saddle includes the making of any vacancy, and so is its activation energy in equilibrium, along its easiest direction. Routes and sites that aren't listed aren't compared, and may be lower.", "known_errors": "These solution energies haven't been checked against measurements. Fast diffusers' activation energies in Ti and Zr were on average 24% off the measured ones. That misses our mark for the values. In metals, solutes' activation energies by vacancies were on average 6% off the measured ones, and their differences 74%. That misses our mark for the differences. In tests, a final mesh 1.6 times as dense moved 9 solution energies by 0.03 eV on average (0.9% of their size, and 0.06 eV at most). Cells of twice the size moved 15 solution energies by 0.05 eV on average (1.4% of their size, and 0.19 eV at most). VASP in our DFT code's place moved 9 solution energies by 0.01 eV on average (0.3% of their size, and 0.03 eV at most).", "host": {"name": "Hf", "structure": "hexagonal close-packed", "space_group": "P6_3/mmc (194)", "r²SCAN lattice constants, Å": [3.199, 3.199, 5.047], "r²SCAN bulk modulus, GPa": 110, "supercell": "96 sites, at least 12.79 Å from their images"}, "sites": {"on the Hf site": {"solution energy, eV": {"r²SCAN": 0.9, "PBEsol": 0.78, "RPBE": 0.74, "optB86b-vdW": 0.78}, "agreement": "r²SCAN, PBEsol, RPBE and optB86b-vdW put it from 0.74 to 0.90 eV, a spread of 18% of r²SCAN's value.", "in r²SCAN": {"guest's nearest atoms' distances, Å": {"Hf": [3.11, 3.11, 3.12, 3.12, 3.12, 3.12, 3.18, 3.19, 3.19, 3.19, 3.19, 3.19]}, "guest's moment, μB": 0.0, "relaxation volume, Å³": -4.8, "those distances in the perfect crystal, Å": {"Hf": [3.13, 3.13, 3.13, 3.13, 3.13, 3.13, 3.2, 3.2, 3.2, 3.2, 3.2, 3.2]}, "guest's distance from the site, Å": 0.0, "largest move of a host atom, Å": 0.07, "strain energy of the fixed cell, eV": 0.0, "atoms around the guest (x y z from it, Å)": "Hf -1.60 -0.92 -2.50; Hf 0.00 1.85 -2.50; Hf 0.00 1.85 2.51; Hf -1.60 -0.92 2.51; Hf 1.60 -0.93 -2.51; Hf 1.60 -0.92 2.51; Hf -1.57 -2.77 0.00; Hf 1.57 -2.77 0.00; Hf 3.19 0.03 0.00; Hf -3.19 0.03 0.00; Hf 1.62 2.75 0.00; Hf -1.62 2.75 0.00"}}, "added, as an interstitial": {"solution energy, eV": {"r²SCAN": 2.86, "PBEsol": 2.87, "RPBE": 2.83, "optB86b-vdW": 2.87}, "agreement": "r²SCAN, PBEsol, RPBE and optB86b-vdW put it from 2.83 to 2.87 eV, a spread of 1% of r²SCAN's value.", "in r²SCAN": {"form": "The guest lies off the sites, 1.87 Å from the nearest.", "guest's nearest atoms' distances, Å": {"Hf": [2.28, 2.28, 2.28, 2.9, 2.9, 2.9]}, "guest's moment, μB": 0.0, "relaxation volume, Å³": 13.4, "atoms around the guest (x y z from it, Å)": "Hf -1.94 1.12 0.41; Hf 1.94 1.12 0.41; Hf 0.00 -2.24 0.41; Hf 1.60 -0.92 -2.24; Hf 0.00 1.84 -2.24; Hf -1.60 -0.92 -2.24; Hf 0.00 1.84 2.79; Hf -1.60 -0.92 2.79; Hf 1.59 -0.92 2.79", "strain energy of the fixed cell, eV": 0.03}}}, "compared": {"lowest of these sites": {"r²SCAN": "Hf site", "PBEsol": "Hf site", "RPBE": "Hf site", "optB86b-vdW": "Hf site"}, "each route's highest saddle over the guest on its lowest site, eV": {"as an interstitial": {"r²SCAN": 2.23, "PBEsol": 2.3, "RPBE": 2.25, "optB86b-vdW": 2.29}, "by vacancies": {"r²SCAN": 3.43, "PBEsol": 3.17, "RPBE": 3.1, "optB86b-vdW": 3.15}}, "lowest of these routes": {"r²SCAN": "as an interstitial", "PBEsol": "as an interstitial", "RPBE": "as an interstitial", "optB86b-vdW": "as an interstitial"}}, "run_times": ["r²SCAN relaxation of the perfect supercell, in our DFT code (96 atoms): 105 s on 16 vCPUs (AMD EPYC).", "r²SCAN single points at the full cutoff, on the fine mesh with a search for lower electronic states, and on the coarse mesh, in our DFT code (96 atoms): 1,167 s on 32 vCPUs (AMD EPYC).", "single points in PBEsol, RPBE, optB86b-vdW, in our DFT code (96 atoms): 333 s on 8 vCPUs (AMD EPYC).", "relaxations of a reference crystal or molecule in each functional, in our DFT code, 4 runs (2 atoms): 8 to 14 s each on 8 vCPUs (AMD EPYC).", "a search for single sites' forms with the learned potential PET-MAD-S 1.6, which only proposes structures (96 atoms): 42 s on 4 vCPUs (AMD EPYC).", "r²SCAN relaxations of one site, in our DFT code (96 atoms): 128 s on 8 vCPUs (AMD EPYC 9755).", "r²SCAN single points at the full cutoff, on the fine mesh with a search for lower electronic states, and on the coarse mesh, in our DFT code, 6 runs (96 to 97 atoms): 53 to 63 s each on one H100.", "single points in PBEsol, RPBE, optB86b-vdW, in our DFT code, 2 runs (96 to 97 atoms): 19 to 42 s each on one H100.", "a search for forms and paths with the learned potential PET-MAD-S 1.6, which only proposes structures (97 atoms): 281 s on 8 vCPUs (AMD EPYC).", "a stretch of the search for the lowest path, which is many r²SCAN relaxations and elastic bands, in our DFT code (97 atoms): 343 s on one H100."]}